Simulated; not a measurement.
{"property": "XPS core-level shifts at a defect", "host": "4H-SiC", "formula": "SiC", "space_group": "P6_3mc", "defect": "P on a site of Si next to an interstitial C", "symbol": "P_Si–C_i(-1)", "charge": -1, "series": ["Core-level shifts of P in 4H-SiC", "Core-level shifts of the host's atoms around a guest on a site of Si next to an interstitial C in 4H-SiC"], "method": "Every value is calculated by DFT, and not measured, in the plane-wave PAW program VASP 6.6.1. The cell has 160 sites, on a lattice from r²SCAN in our DFT code, with one mean-value k-point, a cutoff of 410 eV and the PAW files C, P_GW and Si_GW. The start is the lowest state of this charge in an earlier search of many sites, shapes and spins, in r²SCAN and HSE06. Its relaxation is in the meta-GGA r²SCAN, as a closed shell. That state's bonds, charges and core levels are used to choose at most three atoms, within 5.5 Å of the defect. On that structure, r²SCAN, the screened hybrid HSE06 and the GGA PBEsol give each one's binding energy as the difference of two total energies (ΔSCF), without and with a whole core hole. Its electron leaves the cell, the valence electrons relax, and the atoms and the other core electrons are held. The hole has no spin, and there is no spin–orbit coupling. Such an energy holds a constant of the PAW file, so only its shift is given, from a reference in the same supercell. Our own code aligns each cell with the perfect one by its far atoms' core levels, and takes out the potential of a charged defect's images, as Kumagai and Oba's point charges (Phys. Rev. B 89, 195205) in the crystal's calculated static permittivity. Bader charges are from critic2, with the smooth valence density summed in the whole density's basins, so they can differ from all-electron ones. The warm-ups start from neutral atoms' density, which in a charged cell draws a harmless warning from VASP's mixer (BRMIX).", "definitions": "A positive shift is to a higher binding energy. It's that between two peaks of one sample, with one Fermi level, in the limit of few defects. A defect that moves the Fermi level also moves all the peaks together, which isn't counted. A charged defect's own potential is counted, with no screening by free carriers or by a nearby defect of the other sign. The initial-state part is from the Kohn–Sham core level in the ground state, and the screening part is the rest, which is negative where the electrons screen the hole better than at the reference. The final state is the one that an SCF with a closed shell reached, and there are no satellites, widths or intensities. Few atoms lie beside a dilute defect, so a shift doesn't show that its peak could be seen. A small v is a vacancy.", "lab_check": "This method missed its lab check, whose mark was a mean miss of 25%. On 36 shifts of a host's atom with one or two known bonds changed, r²SCAN's mean miss was 0.63 eV, or 56% of the measured shifts' mean size (59% in HSE06 and 52% in PBEsol). Of the 34 that were measured at 0.3 eV or more, it gave 33 the right sign and 1 almost no shift, but it gave the smaller shift of Si–H in silicon the wrong sign. All are lines of O, C, Si, Ge or As, so no metal's line was checked, and none was measured at a lone defect in a bulk crystal. They are of the same bond at a surface, at an interface or in a film, where its strain, screening and charge differ. Our shift was too large in 13 of the 14 where our defect was charged (mostly O–H), and too small in 15 of the 22 where it was neutral. On 6 shifts between two forms of a guest, mostly in heavily doped or implanted samples, r²SCAN's mean miss was 2.55 eV (89%), with every sign right. Most of that miss is from two shifts in SiO₂ between forms of opposite charge, which it made about 2.5 times too large.", "known_error": "In our tests in r²SCAN, a cell about twice as large moved 35 shifts at 16 charged defects by a mean 0.02 eV (1.5% of their mean size) and at most 0.08, and 12 shifts at 6 neutral ones by a mean 0.04 eV (6%) and at most 0.15, at a deep defect in silicon. A cutoff of 600 eV with harder PAW files for the light elements moved 20 shifts by a mean 0.01 eV (0.7%). Like atoms' core levels in the perfect cells differ by up to 0.04 eV, and mostly by under 0.01, so a shift of under 0.1 eV means little. Searching 61 defects again, with three times the random moves, found a lower state at 7 of their 183 stable charges (4%).", "notes": ["In our tests on a few gas molecules, the frozen core of this PAW file for P made P 2p shifts about 8% larger than all-electron ΔSCF's in PySCF.", "In our tests on a few gas molecules, the frozen core of this PAW file for Si made Si 2p shifts about 10% larger than all-electron ΔSCF's in PySCF with bonds to F or Cl, and about 20% with bonds to O."], "lines": [{"line": "P 2p", "atom": "P2", "which": "the defect's own P", "neighbours_in_r²SCAN": "4 C at 1.62 to 1.83 Å", "Bader_charge_in_r²SCAN_e": 2.46, "against": "the line of P_Si(+1) in the same crystal", "shift_eV": {"r²SCAN": -2.04, "HSE06": -2.07, "PBEsol": -1.93}, "agreement_between_methods": "The three methods agree on the sign. They span 0.14 eV, or 7% of their mean size.", "parts_in_r²SCAN_eV": {"initial_state": -1.99, "screening": -0.05}, "alignment_and_images_included_in_r²SCAN_eV": -0.62, "reference_sites_in_r²SCAN": [{"neighbours": "4 C at 1.82 Å", "Bader_charge_e": 2.33}]}, {"line": "C 1s", "atom": "C1", "which": "part of the defect itself, on no site of C's own or sharing one", "neighbours_in_r²SCAN": "1 C at 1.46 Å, 1 P at 1.62 Å and 2 Si at 1.93 to 2.08 Å", "Bader_charge_in_r²SCAN_e": -1.82, "against": "the mean line of C's sites in the perfect crystal", "shift_eV": {"r²SCAN": -1.53, "HSE06": -1.63, "PBEsol": -1.39}, "agreement_between_methods": "The three methods agree on the sign. They span 0.24 eV, or 16% of their mean size.", "parts_in_r²SCAN_eV": {"initial_state": -1.35, "screening": -0.18}, "alignment_and_images_included_in_r²SCAN_eV": -0.29, "reference_sites_in_r²SCAN": [{"share": 0.5, "neighbours": "4 Si at 1.88 to 1.90 Å", "Bader_charge_e": -2.73, "shift_from_the_mean_eV": -0.03}, {"share": 0.5, "neighbours": "4 Si at 1.89 Å", "Bader_charge_e": -2.73, "shift_from_the_mean_eV": 0.03}]}, {"line": "Si 2p", "atom": "Si8", "which": "the Si whose bonds the defect changes most, or one of several such, which is on or near a site of its own, 2.1 Å from the nearest part of the defect", "neighbours_in_r²SCAN": "5 C at 1.84 to 2.08 Å", "Bader_charge_in_r²SCAN_e": 2.78, "against": "the line of Si on the same kind of site in the perfect crystal", "shift_eV": {"r²SCAN": -0.65, "HSE06": -0.66, "PBEsol": -0.61}, "shift_from_the_mean_line_of_all_its_sites_eV": {"r²SCAN": -0.63, "HSE06": -0.65, "PBEsol": -0.59}, "agreement_between_methods": "The three methods agree on the sign. They span 0.05 eV, or 8% of their mean size.", "parts_in_r²SCAN_eV": {"initial_state": -0.58, "screening": -0.07}, "alignment_and_images_included_in_r²SCAN_eV": -0.27, "reference_sites_in_r²SCAN": [{"share": 0.5, "neighbours": "4 C at 1.88 to 1.89 Å", "Bader_charge_e": 2.74, "shift_from_the_mean_eV": -0.02}, {"is_this_atom's": true, "share": 0.5, "neighbours": "4 C at 1.89 to 1.90 Å", "Bader_charge_e": 2.73, "shift_from_the_mean_eV": 0.02}]}], "structure_in_r²SCAN": {"shape": "One C lies between the sites, with 1 C at 1.46 Å, 1 P at 1.62 Å and 2 Si at 1.93 to 2.08 Å. One P lies 0.38 Å from a 4-fold site of Si, with 4 C at 1.62 to 1.83 Å. Those two atoms are 1.62 Å apart. The site of Si that holds P is of kind 2 of 2, which has 4 C at 1.89 to 1.90 Å in the perfect crystal.", "largest_force_eV_per_Å": 0.02, "triplet_above_the_closed_shell_at_this_structure_and_k_point_eV": 1.68, "nearest_and_most_shifted_atoms": {"columns": "atom, x, y and z (Å from the defect's middle), Bader charge (e), and initial-state shift (eV; C 1s, P 2p and Si 2p) from its own site in the perfect crystal, or for one of the defect's own atoms from its reference", "rows": ["C1 -0.029 0.811 0.039 -1.82 -1.35", "P2 0.029 -0.811 -0.038 +2.46 -1.99", "C3 0.077 1.766 -1.056 -2.07 -1.12", "C4 -1.464 -1.482 -0.828 -2.54 +0.19", "C5 1.541 -1.446 -0.822 -2.54 +0.23", "C6 0.042 -0.770 1.788 -2.45 -0.36", "Si7 0.042 1.210 1.923 +2.69 -0.57", "Si8 -1.492 2.260 -0.229 +2.78 -0.58", "Si9 1.620 2.317 -0.255 +2.77 -0.65", "C10 -1.533 2.256 1.672 -2.72 -0.85", "C11 1.627 2.252 1.647 -2.72 -0.72", "Si12 1.596 -3.211 -0.203 +2.74 -0.33", "Si13 -1.518 -3.245 -0.208 +2.74 -0.28", "Si14 0.050 1.382 -2.806 +2.76 -0.68", "Si15 -1.531 -1.468 2.367 +2.77 -0.50", "Si16 1.622 -1.457 2.367 +2.76 -0.51", "C17 -1.527 4.053 -0.850 -2.74 -0.75", "C18 1.637 4.089 -0.859 -2.75 -0.71"]}, "references": {"P_Si(+1)": "One P lies on a 4-fold site of Si, with 4 C at 1.82 Å. The site of Si that holds P is of kind 1 of 2, which has 4 C at 1.88 to 1.89 Å in the perfect crystal."}, "primitive_cell_Å": ["3.0779 0.0000 0.0000", "-1.5390 2.6655 0.0000", "0.0000 0.0000 10.0772"], "supercell_matrix": [[0, 4, 0], [2, -1, -1], [-5, -2, 0]], "nearest_image_Å": 12.3}, "run_times": ["r²SCAN relaxation in VASP, with core levels and a triplet's single point, 2 runs (160 to 161 atoms): 224 to 571 s each on 16 vCPUs (Intel Xeon).", "r²SCAN relaxation of the perfect cell in VASP, with core levels and Bader charges (160 atoms): 369 s on 16 vCPUs (AMD EPYC).", "r²SCAN single point in VASP, and its Bader charges in critic2, 3 runs (160 to 161 atoms): 202 to 301 s each on 16 vCPUs (AMD EPYC).", "r²SCAN single points without a core hole and with each, in VASP, from a semilocal warm-up, 4 runs (160 to 161 atoms): 296 to 752 s each on 16 vCPUs (AMD EPYC).", "HSE06 single point without a core hole, in VASP, from a semilocal warm-up, 3 runs (160 to 161 atoms): 537 to 651 s each on 16 vCPUs (AMD EPYC).", "HSE06 single point with a core hole, in VASP, from a semilocal warm-up, 8 runs (160 to 161 atoms): 397 to 755 s each on 16 vCPUs (AMD EPYC, Intel Xeon).", "PBEsol single points without a core hole and with each, in VASP, from a semilocal warm-up, 4 runs (160 to 161 atoms): 174 to 315 s each on 16 vCPUs (AMD EPYC).", "PBEsol single point without a core hole, in VASP, from a semilocal warm-up (160 atoms): 72 s on 16 vCPUs (AMD EPYC)."]}